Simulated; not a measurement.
{"formula": "K2Co3V2O8(OH)2", "space_group": "C2/m", "property": "relaxed structure and formation energy", "method": {"name": "r²SCAN+U (U = 2.3 eV on Co and 1 eV on V)", "program": "dft", "known_error": "On oxides and halides with a U in our tests, it missed measured formation enthalpies by 0.03 eV per atom and volumes by 1% on average. Its competing phases and elements may have used any of our builds. Put on one zero, their energies agreed within 0.13 meV per atom in nine of ten, but about one magnetic run in fifty ended in another state."}, "notes": ["A learned potential took the relaxation's first steps, and DFT finished it. No distortion of lower symmetry was looked for, except any that an order of spins or orbitals brings, so the crystal may be unstable against one.", "The hull is built from a list of measured and predicted phases of these elements, in the same method. Most of those were relaxed by a learned potential and then loosely by DFT, which in a few left the potential's cell as it was.", "The energies of the metals with a U, and of O₂, F₂ and Cl₂, each have a shift that is fitted to measured formation enthalpies.", "A label such as Co1 counts that element's sites, in the structure's order.", "The formation energy is relative to bcc K, Co's fitted energy, V's fitted energy, O₂'s fitted energy and H₂ molecules.", "Our list of phases has no other structure of this formula, so none was compared.", "Its gap is called direct or indirect in the zone of the magnetic cell, which is twice as large as the crystal's primitive cell and folds its bands.", "In our tests on oxides, the gap in r²SCAN with a U missed measured ones by 0.5 eV on average, and was about as often too wide as too narrow.", "r²SCAN+U can choose the wrong magnetic order, or give one to a crystal that really has none."], "caution": "Some of these results are doubtful; see the notes after them.", "values": {"formation_energy_eV_per_atom": -1.883, "energy_above_hull_meV_per_atom": 0, "band_gap_eV": 2.95, "gap_is_direct": false, "least_direct_gap_eV": 3.0, "density_g_per_cm3": 3.76, "volume_Å3_per_atom": 12.05, "magnetic_order": "antiferromagnetic", "kind_of_order_is_decided_in_this_method": true, "net_moment_μB_per_formula_unit": 0.0, "dimensions_of_bonding": 3, "is_polar": false, "nearest_neighbours_Å": {"O–H": 0.97, "V–O": 1.68, "Co–O": 2.04, "K–O": 2.65}, "neighbours": {"K": "7 O at 2.65 to 3.05 Å [1 more O at 3.40 Å]", "Co1 and Co2": "6 O at 2.04 to 2.15 Å [CoO₆ octahedron, angles 81 to 95°]", "V": "4 O (1 at 1.68, 2 at 1.73 and 1 at 1.74 Å) [VO₄ tetrahedron]", "O1": "1 H at 0.97 Å and 3 Co (1 at 2.04 and 2 at 2.06 Å)", "O2": "1 V at 1.68 Å and 4 K (1 at 2.65, 1 at 2.68 and 2 at 3.05 Å)", "O3 and O4": "1 V at 1.73 to 1.74 Å, 2 Co at 2.11 to 2.15 Å and 1 K at 2.73 to 2.81 Å", "H": "1 O at 0.97 Å, facing 1 O at 1.90 Å (O–H···O 180°)"}, "shortest_distances_of_other_pairs_Å": {"Co–Co": 2.85, "K–V": 3.35, "Co–V": 3.44, "V–V": 3.45, "K–Co": 3.5, "K–K": 3.64}, "lowest_mixture_of_other_formulas": [{"formula": "K2CoV2O7", "space_group": "P-42_1m", "share_of_atoms": 0.632, "formation_energy_eV_per_atom": -2.262, "structure_is_from": "the Materials Project"}, {"formula": "Co(OH)2", "space_group": "C2/m", "share_of_atoms": 0.263, "formation_energy_eV_per_atom": -1.163}, {"formula": "CoO", "space_group": "P6_3mc", "share_of_atoms": 0.105, "formation_energy_eV_per_atom": -1.233, "structure_is_from": "the Materials Project"}], "energy_above_that_mixture_meV_per_atom": -19}, "structure": {"cell": {"a": 15.1, "b": 5.97, "c": 5.25, "beta": 104.72}, "sites": [["K", "4i", 0.2352, 0, 0.2949], ["Co", "2a", 0, 0, 0], ["Co", "4h", 0, 0.261, 0.5], ["V", "4i", 0.3818, 0, 0.9112], ["O", "4i", 0.0704, 0, 0.7158], ["O", "4i", 0.2665, 0, 0.8213], ["O", "4i", 0.4174, 0, 0.2534], ["O", "8j", 0.0823, 0.2613, 0.2222], ["H", "4i", 0.1369, 0, 0.7523]], "relaxed_in": "r²SCAN+U (U = 2.3 eV on Co and 1 eV on V)", "before_relaxation": {"source": "a calculated one from the Open Quantum Materials Database", "space_group": "C2/m", "cell": {"a": 14.892, "b": 5.941, "c": 5.265, "beta": 105.29}, "sites": [["K", "4i", 0.2372, 0, 0.2989], ["Co", "2a", 0, 0, 0], ["Co", "4h", 0, 0.2604, 0.5], ["V", "4i", 0.3806, 0, 0.9116], ["O", "4i", 0.0712, 0, 0.7202], ["O", "4i", 0.2614, 0, 0.8175], ["O", "4i", 0.4162, 0, 0.2592], ["O", "8j", 0.0828, 0.2589, 0.2255], ["H", "4i", 0.1398, 0, 0.7556]]}}, "notes_on_the_results": {"notes": ["Through its 6 O, each Co shares edges with 4 Co, and corners with 4 V. Through its 4 O, V shares corners with 6 Co. That count leaves out K.", "The CoO in the mixture lies 4 meV per atom below its usual form, which is in space group Fm-3m (COD 1533087).", "The relaxed crystal is itself among the listed phases, one from our own calculations.", "Occupations of the d shells' natural orbitals, out of 1 for each spin, with U = 2.3 eV on Co and 1 eV on V: Co1, majority 1.00 × 3, 0.99 × 2 and minority 0.99 × 2, 0.13, 0.10, 0.04; Co2, majority 1.00 × 2, 0.99 × 3 and minority 0.99 × 2, 0.12, 0.10, 0.04; V, 0.36, 0.35 × 2, 0.30, 0.29 in both spins.", "The electrons with a U may settle in several states, and this is the lowest that a search found in this cell. The orbitals with a U have less symmetry than the starting structure, and the atoms were free to follow."]}, "run_times": {"relaxation_and_ground_state": ["r²SCAN+U single point, 3 runs (19 atoms, 48 k-points): from 17 s (light settings) to 64 s (spin-polarised) on 4 vCPUs (AMD EPYC), summing to 1.9 min.", "r²SCAN+U single point, 18 runs (spin-polarised): from 10 s (19 atoms, 48 k-points, light settings) to 71 s (38 atoms, 105 k-points) on 16 vCPUs (AMD EPYC), summing to 6.6 min.", "r²SCAN+U search for the lowest filling of the orbitals (19 atoms, 15 k-points, spin-polarised, light settings): 6.3 min on 4 vCPUs (AMD EPYC).", "r²SCAN+U search for the lowest filling of the orbitals (38 atoms, 8 k-points, spin-polarised, light settings): 23 s on 16 vCPUs (AMD EPYC).", "r²SCAN+U relaxation, 5 runs (19 atoms, spin-polarised): from 22 s (48 k-points, 5 steps) to 75 s (210 k-points, 4 steps) on 16 vCPUs (AMD EPYC), summing to 3.5 min.", "r²SCAN+U single point with band energies, 3 runs (38 atoms, 105 k-points, spin-polarised): from 59 s (bands at 15 k-points) to 1.8 min (bands at 110 k-points) on 16 vCPUs (AMD EPYC), summing to 4.3 min.", "Together these used 4.5 vCPU-hours."]}}